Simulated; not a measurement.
{"formula": "Li2CN2", "space_group": "I4/mmm", "property": "Bader charges", "method": {"name": "r²SCAN, with Bader's analysis of the density", "program": "our DFT code", "known_error": "In our tests on over 100 crystals, our DFT code's and VASP's mean charges of an element differed by 0.01 e in the median, and by about 0.3 e at most, in perchlorates, where our DFT code's match a calculation with all the electrons."}, "notes": ["A Bader charge is not an oxidation state: in a salt it's usually smaller, and in an alloy it also counts how the atoms share the space.", "Our own script averages the atoms' charges, and gives any maximum of the density on a bond between two like atoms of a non-metal or metalloid to those atoms.", "The remaining notes are on the crystal's structure and ground state.", "The gap in r²SCAN is typically 20 to 30% too narrow, by our tests."], "caution": "The crystal's structure or ground state is in some doubt; see the notes after the results.", "values": {"mean_charges_e": {"Li": 0.89, "C": 1.75, "N": -1.76}, "mean_basin_volumes_Å3": {"Li": 3.2, "C": 7.5, "N": 21.3}}, "structure": {"cell": {"a": 3.656, "c": 8.705}, "sites": [["Li", "4d", 0, 0.5, 0.25], ["C", "2a", 0, 0, 0], ["N", "4e", 0, 0, 0.141]], "relaxed_in": "r²SCAN", "starting_structure": "a measured one from the Crystallography Open Database"}, "ground_state": {"method": "r²SCAN", "program": "our DFT code", "energy_above_hull_meV_per_atom": 0, "magnetic_order": "none"}, "notes_on_the_results": {"notes": ["The basins leave out 3% of the cell, where the density is under 0.001 electrons per bohr³.", "The remaining notes are on the crystal's structure and ground state.", "Learned potentials relaxed some other structures of this formula and put them higher, and DFT didn't calculate them, so one may still be lower."]}, "run_times": {"this_property": ["Our DFT code, r²SCAN single point with Bader charges (5 atoms, 600 k-points): 3 s on 4 vCPUs (AMD EPYC)."]}}